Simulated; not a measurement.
{"formula": "Cr2SiO4", "space_group": "Fddd", "property": "relaxed structure and ground state", "method": {"name": "PBE+U (U = 2.8 eV on Cr)", "program": "dft", "in_general": "The crystal is relaxed with density functional theory in a plane-wave PAW code, using PBE+U, with spin. That is PBE, a GGA functional, with Dudarev's U of 2.4 eV on V, 2.8 eV on Cr, 3.9 eV on Mn, 3.5 eV on Fe, 3.32 eV on Co, 6.2 eV on Ni, 4.38 eV on Mo and 6.2 eV on W. DFT starts from a learned potential's guess (PET-MAD or PET-OMat) where that lies near the starting structure, and from the starting structure too where the guess goes far. A few collinear magnetic orders are tried wherever a moment survives, and the relaxation keeps the starting symmetry unless such an order, or an order of the orbitals, lowers it. All this is at 0 K, for perfectly ordered crystals, without zero-point energy, spin–orbit coupling or long-range dispersion forces. Each U acts on the metal's d orbitals, made orthogonal to its neighbours' orbitals. The values are those that Wang et al. use (2021, Sci. Rep. 11, 15496), but we refitted V's, Cr's and Fe's to measured enthalpies, since theirs act on other orbitals and are too strong on these. With a U the d electrons can settle in several states. So where a magnetic ion's electrons have a choice of orbitals, or a magnet has little or no gap, the DFT code searches for the lowest state within the cell. Where its orbitals have less symmetry than the crystal, the atoms are free to follow.", "caveats": ["The reference energies of O₂, F₂, Cl₂ and each metal with a U, and most values of U, were fitted to measured formation enthalpies, which may have included this crystal's."]}, "caution": "Some of these results are doubtful; see the notes after them.", "structure": {"origin_choice": 2, "cell": {"a": 5.715, "b": 10.058, "c": 11.314}, "sites": [["Cr", "16f", 0.125, 0.4803, 0.125], ["Si", "8a", 0.125, 0.125, 0.125], ["O", "32h", 0.0443, 0.2738, 0.4511]], "relaxed_in": "PBE+U (U = 2.8 eV on Cr)", "starting_structure": "a measured one from the Crystallography Open Database", "before_relaxation": {"space_group": "Fddd", "origin_choice": 2, "cell": {"a": 5.701, "b": 9.585, "c": 11.165}, "sites": [["Cr", "16f", 0.125, 0.4815, 0.125], ["Si", "8a", 0.125, 0.125, 0.125], ["O", "32h", 0.0434, 0.2696, 0.4516]]}}, "values": {"volume_Å3_per_atom": 11.61, "density_g_per_cm3": 4.01, "formation_energy_eV_per_atom": -2.453, "band_gap_eV": 2.51, "least_direct_gap_eV": 2.51, "magnetic_order": "antiferromagnetic", "net_spin_moment_μB_per_formula_unit": 0.0, "largest_atomic_spin_moment_μB": 3.04}, "measured": ["Measured at an unlisted temperature: a = 5.701 Å, b = 9.585 Å and c = 11.165 Å (Miletich et al., Physics and Chemistry of Minerals, 1999; COD 9006641). The relaxed volume is 6.6% larger. In the measured cell, the relaxed fractional coordinates put every atom within 0.05 Å of its measured place."], "notes_on_the_results": {"notes": ["Relaxed Cr₂SiO₄: space group Fddd, 14 atoms in the primitive cell, 11.61 Å³ per atom, 4.01 g/cm³", "Neighbours: Cr has 6 O (2 at 2.02, 2 at 2.12 and 2 at 2.86 Å) and 1 Cr at 2.91 Å [2 more O at 3.23 Å]. Si has 4 O at 1.65 Å [SiO₄ tetrahedron, angles 104 to 117°]. O has 1 Si at 1.65 Å and 3 Cr (1 at 2.02, 1 at 2.12 and 1 at 2.86 Å). The shortest Cr–Si distance is 3.21 Å.", "Formation energy: −2.453 eV per atom, from Cr's fitted energy, Si (space group Fd-3m) and O₂'s fitted energy.", "Magnetism: antiferromagnetic, with no net moment. Spins are opposed in all of the Cr–Cr pairs at 2.91 Å and in all at 3.19 Å. The spins form alternating (011) layers, 1.6 to 2.2 Å apart. The moments within atomic spheres, whose radii are about 0.4 of each atom's shortest bond and so grow with it, are Cr ±3.04 μB.", "This is the lowest state found from 11 collinear starts. On the structure relaxed from parallel spins, rougher runs with fewer k-points give the states these energies in meV per Cr, by the share of Cr–Cr pairs that are opposed: this order (all at 3.12 Å, all at 3.23 Å and all at 3.47 Å), −72; all at 3.12 Å, half at 3.23 Å and all at 3.47 Å, −71; all at 3.12 Å, none at 3.23 Å and all at 3.47 Å, −69; all at 3.12 Å, 1/4 at 3.23 Å and half at 3.47 Å, −62; parallel, 0. With each relaxed and with the full k-points, this state lies 90 meV per Cr below parallel spins. The list leaves out further states, from −56 up.", "Occupations of the d shells' natural orbitals, out of 1 for each spin, with U = 2.8 eV on Cr: Cr, majority 0.99 × 3, 0.93, 0.24 and minority 0.16, 0.07, 0.05 × 2, 0.04.", "These electrons may settle in several states, and this is the lowest that a search found in this cell.", "Band gap (PBE+U): 2.51 eV, direct, at Γ."]}, "run_times": {"this_calculation": ["PBE+U single point, 17 runs (spin-polarised): from 4 s (14 atoms, 32 k-points, light settings) to 29 s (14 atoms, 240 k-points) on 4 vCPUs, summing to 2.7 min.", "PBE+U single point (28 atoms, 120 k-points, spin-polarised): 18 s on 16 vCPUs (Intel Xeon).", "PBE+U search for the lowest filling of the orbitals, 2 runs (14 atoms, 3×3×3 k-mesh, spin-polarised, light settings): 12 to 14 s each on 4 vCPUs (Intel Xeon).", "PBE+U relaxation, 2 runs (14 atoms, 4×4×4 k-mesh, spin-polarised): 12 s (7 steps) and 27 s (6 steps) on 4 vCPUs (AMD EPYC).", "PBE+U relaxation (28 atoms, 32 k-points, spin-polarised, 7 steps): 19 s on 16 vCPUs (Intel Xeon).", "PBE+U single point with band energies (14 atoms, 240 k-points, bands at 88 k-points, spin-polarised): 18 s on 16 vCPUs (Intel Xeon).", "PBE+U single point with band energies (14 atoms, 240 k-points, bands at 4 k-points, spin-polarised): 37 s on 4 vCPUs (Intel Xeon).", "Together these used 32 vCPU-minutes."]}}